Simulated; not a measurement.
{"property": "energy of a planar fault in a random alloy", "host": "ZnO", "host_structure": "wurtzite", "alloy": "Zn(1−x)Cd(x)O at x = 0.167", "fault": "I2 stacking fault on (0 0 0 1)", "series": ["The I2 stacking fault on (0 0 0 1) in wurtzite Zn(1−x)Cd(x)O"], "definition": "The energy is the excess over the same cell before it slips, for each unit of area. It's the mean over six planes, each slipped in turn in its three directions, with no atoms changing places, and so with no segregation. The alloy is taken as random, in the host's structure, and needn't be stable so.", "method": "r²SCAN, with plane waves and PAW, in a leaning periodic cell of 144 atoms with no vacuum, and one fault in its 16 Å. The cell is a special quasirandom one of our own making, with as many guests in each plane, annealed so that their pairs, and the changes in those on slipping, are near a random alloy's. Its volume and c/a and atoms were relaxed. After each slip the atoms and the cell's height relaxed again. The plane waves faded out smoothly about a cutoff of 540 eV, with Gaussian smearing of 0.02 eV, and energies are taken to zero width. It was relaxed on 2×2×1 k-points, and its energy is on 3×3×2. The DFT code's search for lower electronic states ran on each final structure, and included magnetic ones. HSE06 and PBEsol repeated every slip as single points on r²SCAN's structures, at 510 and 510 eV. The structures were scaled by 0.999 for PBEsol, which brings the pure host to that functional's own volume. HSE06 took the coarser mesh, and its energies add r²SCAN's change from that to the finer one. There is no spin–orbit coupling, and no vibration or temperature. r²SCAN took 3 such cells, from different seeds, and the energy is their mean. The other methods took the first alone, and add r²SCAN's change from that to the mean. The details below are the first's.", "known_errors": "The changes from the pure host missed their check against six measured alloys, of Cu, Ag, Ni and Ge. All fell, as measured, but five fell too far, and the median error was 91% (19 mJ/m²). In Cu that can take the energy below zero, where the measured ones stay positive. The one semiconductor was GeSi, whose measured change is within its own error. Real alloys needn't be random. Denser k-meshes moved three metallic alloys' energies by about 2 mJ/m² or less, which is up to a third of a small one. Six pure metals in this short cell were within 3 mJ/m² of their own records, which is 16% for Ag. Dilute cells from different seeds can be alike, and then understate the error.", "fault_energy_mJ_per_m2": {"r2SCAN": 69.7, "HSE06": 81.3, "PBEsol": 56.6}, "agreement": "The methods agree on the sign. They span 24.7, or 36% of their mean size.", "by_cell_r2SCAN_mJ_per_m2": [65.2, 76.3, 67.6], "by_slip_mJ_per_m2": {"r2SCAN": [56.6, 58.2, 71.6, 65.7, 68.7, 63.2, 64.8, 60.7, 66.1, 62.9, 63.3, 59.8, 72.2, 72.2, 65.1, 66.1, 62.7, 73.6], "HSE06": [68.8, 69.8, 84.6, 76.2, 80.9, 74.1, 76.5, 72.5, 77.2, 74.8, 74.9, 72.4, 83.9, 83.6, 75.7, 77.2, 73.8, 85.1], "PBEsol": [44.8, 45.8, 58.4, 52.3, 55.1, 50.5, 51.5, 48.0, 53.0, 49.9, 50.2, 46.8, 59.2, 58.2, 52.3, 52.4, 50.0, 59.8]}, "standard_deviation_of_single_slips_r2SCAN_mJ_per_m2": 4.9, "at_the_fault_r2SCAN": {"on_the_coarser_mesh_mJ_per_m2": 65.5, "expansion_along_the_normal_ang": 0.026, "bonds_across_a_plane": {"Cd–O": {"count": 6.0, "mean_ang": 2.176}, "O–Zn": {"count": 30.0, "mean_ang": 1.979}}}, "before_the_slip_r2SCAN": {"a_ang": 3.296, "c_ang": 5.293, "a_over_the_host's": 1.0188, "bonds_in_the_cell": {"Cd–O": {"count": 48.0, "mean_ang": 2.176}, "O–Zn": {"count": 240.0, "mean_ang": 1.978}}, "mean_bader_charges_e": {"Zn": 1.29, "Cd": 1.21, "O": -1.28}, "cell_ang": [[9.889, -5.709, 0.0], [0.0, 11.419, 0.0], [0.0, 0.0, 15.878]], "atoms_ang": ["Zn 1.605 0.933 0.266", "Zn 3.311 3.695 0.271", "Zn 4.964 0.922 0.289", "Zn 6.609 3.737 0.402", "Zn 8.211 0.956 0.325", "Zn -0.024 9.557 0.356", "Cd 1.625 6.669 0.282", "Zn 3.311 -1.813 0.312", "Cd 5.009 6.675 0.306", "Zn 6.620 -1.851 0.318", "Zn 8.272 -4.724 0.377", "Zn -0.055 3.730 0.276", "O 1.477 0.894 2.241", "O 3.452 3.869 2.219", "O 5.121 0.865 2.252", "O 6.604 3.774 2.400", "O 8.261 0.927 2.320", "O -0.055 9.543 2.337", "O 1.640 6.884 2.471", "O 3.306 -1.832 2.317", "O 4.961 6.677 2.487", "O 6.595 -1.934 2.299", "O 8.177 -4.774 2.368", "O -0.177 3.695 2.254", "Cd 3.309 1.834 2.956", "Zn 4.994 4.771 3.012", "Zn 6.641 1.880 2.981", "Zn 8.210 4.765 2.982", "Zn -0.084 7.682 2.968", "Zn 1.600 -0.966 2.896", "Zn 3.352 7.702 2.980", "Zn 4.998 -0.971 2.925", "Zn 6.595 -3.776 3.004", "Zn 8.194 -0.954 2.948", "Zn -0.075 1.860 2.974", "Cd 1.609 4.748 2.910", "O 3.311 1.863 5.137", "O 4.920 4.737 5.012", "O 6.588 1.916 4.975", "O 8.172 4.781 5.002", "O -0.176 7.704 4.937", "O 1.503 -0.859 4.865", "O 3.451 7.587 4.928", "O 5.121 -0.856 4.887", "O 6.591 -3.760 4.982", "O 8.262 -0.926 4.947", "O -0.025 1.901 4.972", "O 1.668 4.552 5.072", "Zn 1.612 0.969 5.605", "Zn 3.331 3.756 5.704", "Zn 4.988 0.956 5.621", "Zn 6.553 3.792 5.597", "Zn 8.197 0.948 5.616", "Zn -0.048 9.564 5.553", "Cd 1.619 6.660 5.602", "Cd 3.310 -1.796 5.651", "Zn 5.005 6.636 5.615", "Zn 6.638 -1.883 5.605", "Zn 8.205 -4.732 5.546", "Zn -0.043 3.785 5.599", "O 1.775 0.836 7.570", "O 3.246 3.761 7.693", "O 4.929 0.880 7.594", "O 6.407 3.726 7.597", "O 8.255 0.987 7.624", "O 0.190 9.435 7.524", "O 1.703 6.659 7.792", "O 3.372 -1.938 7.823", "O 4.926 6.653 7.619", "O 6.588 -1.869 7.593", "O 8.100 -4.649 7.503", "O -0.007 4.000 7.556", "Zn 3.334 1.850 8.250", "Zn 4.849 4.777 8.246", "Zn 6.542 1.838 8.165", "Cd 8.261 4.726 8.191", "Zn 0.043 7.601 8.251", "Zn 1.715 -0.991 8.299", "Zn 3.331 7.592 8.346", "Zn 4.994 -0.949 8.326", "Zn 6.524 -3.753 8.228", "Zn 8.218 -0.926 8.221", "Cd 0.037 1.948 8.271", "Zn 1.643 4.769 8.298", "O 3.276 1.879 10.249", "O 4.732 4.870 10.242", "O 6.432 1.763 10.116", "O 8.433 4.858 10.384", "O 0.142 7.699 10.227", "O 1.721 -0.905 10.272", "O 3.296 7.645 10.336", "O 4.976 -0.973 10.303", "O 6.591 -3.824 10.224", "O 8.242 -1.157 10.183", "O 0.061 1.913 10.446", "O 1.581 4.777 10.292", "Zn 1.681 0.937 10.971", "Zn 3.191 3.766 10.845", "Zn 4.874 0.908 10.927", "Cd 6.562 3.811 10.780", "Cd 8.261 0.908 10.895", "Zn 0.139 9.540 10.919", "Zn 1.685 6.659 10.918", "Zn 3.322 -1.880 10.892", "Zn 4.943 6.729 10.889", "Zn 6.591 -1.944 10.901", "Zn 8.251 -4.672 10.914", "Zn -0.003 3.805 10.961", "O 1.626 0.910 12.958", "O 3.101 3.662 12.826", "O 4.922 0.939 12.918", "O 6.620 3.607 12.935", "O 8.261 0.924 13.074", "O 0.207 9.411 12.878", "O 1.677 6.622 12.944", "O 3.332 -1.839 12.878", "O 4.977 6.854 12.873", "O 6.604 -1.822 12.884", "O 8.232 -4.585 12.876", "O -0.043 3.828 12.941", "Zn 3.271 1.839 13.558", "Cd 4.871 4.756 13.459", "Zn 6.576 1.802 13.620", "Cd 8.323 4.771 13.569", "Zn 0.025 7.585 13.561", "Zn 1.714 -0.967 13.583", "Zn 3.282 7.700 13.460", "Zn 4.959 -0.949 13.540", "Zn 6.625 -3.688 13.535", "Zn 8.233 -0.967 13.605", "Zn 0.017 1.933 13.524", "Zn 1.603 4.721 13.538", "O 3.292 1.805 15.559", "O 4.966 4.583 15.626", "O 6.579 1.880 15.596", "O 8.199 4.793 15.761", "O -0.166 7.729 15.527", "O 1.625 -0.963 15.571", "O 3.314 7.805 15.426", "O 4.976 -0.953 15.534", "O 6.779 -3.683 15.500", "O 8.262 -0.924 15.585", "O -0.006 1.865 15.514", "O 1.641 4.572 15.532"]}, "run_times": ["r²SCAN relaxation of the perfect crystal, in the DFT code (4 atoms): 13 s on 8 vCPUs (AMD EPYC).", "r²SCAN relaxation and single point of the perfect alloy, in the DFT code, 3 runs (144 atoms): 974 to 1,302 s each on 16 vCPUs (AMD EPYC 9755, Intel Xeon).", "r²SCAN relaxation and single point of the alloy, slipped on one plane, in the DFT code, 54 runs (144 atoms): 354 to 1,664 s each on 16 vCPUs (AMD EPYC, AMD EPYC 9755, Intel Xeon).", "HSE06 single points on r²SCAN's structures, in the DFT code (144 atoms): 226 s on one H100.", "PBEsol search for the perfect crystal's volume, in the DFT code (4 atoms): 4 s on 8 vCPUs (AMD EPYC).", "PBEsol single points on r²SCAN's structures, in the DFT code, 19 runs (144 atoms): 224 to 664 s each on 16 vCPUs (AMD EPYC, AMD EPYC 9755, Intel Xeon, Intel Xeon 6975P-C, Intel Xeon Platinum 8488C)."]}